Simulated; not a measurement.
{"material": "amorphous Si₅₆N₂₅C₁₉ at 2.555 g/cm³", "family": "covalent amorphous films", "design": {"base": "Si", "second": "C", "second_percent": 19, "third": "N", "third_percent": 25, "fourth": null, "fourth_percent": 0, "packing": 95}, "nominal_atomic_percent": {"C": 19.0, "N": 25.0, "Si": 56.0}, "method": "One cell of this glass, which learned potentials quenched from the melt and DFT then relaxed. One cell's values scatter about the glass's. Springs hindered gas molecules from forming while it was hot, and where there is Si they also hinder any O from bonding to C or H. The density is an input. So fast a quench leaves far more dangling bonds than a real film has, and the composition may really crystallise or unmix. VASP then calculated the cells in r²SCAN+rVV10 at one k-point, without spin. A cell counts as relaxed if no force is over 0.15 eV/Å. A learned potential proposes how the ions follow a strain or a field, and directions in which it slides are pinned. That can leave one cell's modulus a fifth too high. The moduli are Voigt's averages, an upper bound. Neighbours are counted within 0.4 Å of the sum of their covalent radii but not across four-membered rings, and their means are over the atoms other than hydrogen. The mean bond length averages each kind of bond's median, and leaves out bonds to hydrogen. The formation energy is from the elements' crystals and molecules, whose runs had their own cutoff and k-meshes, with no correction. The electrons' responses are plain r²SCAN's. The spectrum is of independent electrons on a finer mesh, with the empty bands raised by HSE06's shift. The index is at 633 nm, from ε∞ in a finite field, with that spectrum's dispersion. A defect's absorption can pull a cell's index below √ε∞.", "check_against_measurements": {"summary": "Against measurements on deposited films, at their measured densities, this method's mean error, and its root-mean-square error in a change, were: Young's modulus 15% high and 31% (9 cases, and 4 with no value); index 31% high and 76% (10 cases, and 7 with no value); dielectric constant κ 4% low and 23% (13 cases, and 1 with no value). Over amorphous materials of all sorts, they were 1% high and 2% for 50 bond lengths, and 1% high and 13% for 53 coordination numbers. The index did no better than predicting no change. No formation energy or thermal conductivity was compared.", "properties": {"Young's modulus": {"bar": "missed, with an error in a change of 31%, against a bar of 22% and 143% for predicting no change", "least_change_taken_as_resolved": "37%"}, "dielectric constant κ": {"bar": "missed, with an error in a change of 23%, against a bar of 15% and 40% for predicting no change", "least_change_taken_as_resolved": "27%"}, "mean bond length": {"bar": "missed, with an error in a change of 2.7% among films, against a bar of 2% and 22% for predicting no change", "least_change_taken_as_resolved": "4%"}, "mean coordination number": {"bar": "missed, with an error in a change of 13% (15% among films), against a bar of 10% and 69% for predicting no change", "least_change_taken_as_resolved": "17%"}}, "failed": {"refractive index": "an error in a change of 76%, against a bar of 3.5% and 18% for predicting no change"}}, "atoms_in_the_cell": {"C": 19, "N": 26, "Si": 57}, "density_g_per_cm3": 2.555, "youngs_modulus_gpa": 170.992, "mean_coordination": 3.549, "mean_bond_length_angstrom": 1.954, "formation_energy_ev_per_atom": -0.207, "pressure_gpa": -3.708, "bulk_modulus_gpa": 101.434, "shear_modulus_gpa": 70.134, "hse06_gap_between_levels_at_gamma_ev": 0.513, "failures": ["It gave no response to a field. Its ε∞ was very uneven or far too large, as a level in the gap can make it, and is left out."], "structure_from_the_learned_potential": {"cubic_cell_side_angstrom": 11.254, "positions_angstrom": {"C": [[8.731, 7.194, 5.296], [0.225, 8.459, 11.041], [8.784, 7.536, 3.85], [11.136, 4.049, 4.057], [6.657, 11.154, 10.235], [6.602, 6.089, 11.027], [0.696, 3.97, 2.899], [6.856, 9.17, 3.922], [10.356, 9.731, 8.721], [8.077, 7.995, 6.233], [9.79, 8.301, 8.676], [2.236, 0.364, 3.314], [10.774, 1.068, 4.824], [4.463, 3.678, 10.863], [3.94, 4.018, 9.659], [8.058, 8.565, 3.268], [2.988, 7.745, 1.035], [5.519, 6.059, 0.331], [11.081, 5.218, 4.826]], "N": [[5.08, 7.445, 2.488], [8.407, 8.765, 0.009], [4.543, 10.239, 2.479], [7.432, 10.779, 1.721], [6.77, 8.593, 8.878], [7.833, 6.051, 8.494], [10.141, 2.63, 9.106], [10.457, 3.705, 0.485], [1.92, 2.553, 0.626], [4.21, 10.031, 9.023], [9.115, 1.203, 0.07], [6.605, 2.077, 0.911], [0.586, 0.163, 10.915], [4.16, 2.148, 2.122], [6.042, 2.373, 9.21], [9.557, 6.168, 10.72], [3.271, 4.922, 1.909], [5.775, 9.776, 6.6], [6.031, 0.967, 3.607], [3.474, 0.173, 0.239], [5.448, 9.221, 0.081], [11.036, 1.437, 1.974], [10.133, 10.175, 1.644], [0.923, 5.892, 0.742], [6.322, 3.675, 3.283], [7.94, 3.811, 10.524]], "Si": [[8.063, 5.499, 10.139], [2.091, 1.12, 10.83], [10.496, 0.371, 0.759], [9.818, 2.693, 4.458], [2.383, 1.357, 8.534], [10.485, 5.43, 0.732], [1.618, 7.22, 11.053], [4.17, 6.327, 1.501], [2.029, 8.298, 2.623], [5.842, 2.25, 2.448], [5.092, 1.412, 5.108], [5.417, 7.891, 4.133], [6.826, 5.093, 7.405], [5.325, 6.062, 5.779], [0.575, 0.893, 3.366], [11.183, 8.772, 1.602], [6.298, 3.087, 10.77], [7.315, 9.585, 5.675], [0.422, 2.932, 1.455], [9.408, 2.844, 10.676], [10.217, 11.017, 7.436], [4.791, 10.654, 10.539], [6.961, 9.295, 10.443], [2.529, 10.263, 8.458], [7.492, 0.685, 0.445], [5.256, 8.982, 8.046], [6.957, 1.002, 8.747], [4.548, 8.743, 1.408], [8.075, 7.744, 8.068], [3.418, 3.343, 1.109], [8.492, 3.686, 6.321], [8.006, 4.109, 3.662], [3.594, 9.421, 4.075], [9.83, 5.74, 6.053], [0.639, 6.753, 4.114], [5.165, 3.55, 8.285], [9.78, 7.89, 10.486], [6.263, 10.656, 2.976], [0.663, 1.129, 6.413], [2.318, 4.28, 8.64], [3.542, 0.481, 1.995], [3.726, 7.344, 7.206], [2.847, 0.368, 5.084], [5.716, 3.746, 4.945], [9.927, 10.492, 5.227], [10.09, 6.868, 2.658], [11.01, 7.243, 7.572], [0.297, 8.621, 5.637], [6.324, 0.207, 6.662], [9.062, 1.802, 7.968], [8.548, 9.456, 1.649], [1.903, 6.607, 8.664], [3.332, 2.904, 6.957], [2.458, 9.219, 6.322], [0.455, 2.777, 8.288], [1.63, 5.407, 2.286], [0.523, 9.95, 9.9]]}}, "structure_relaxed_by_dft": {"cubic_cell_side_angstrom": 11.254, "positions_angstrom": {"C": [[8.7, 7.152, 5.28], [0.235, 8.452, 11.027], [8.77, 7.508, 3.83], [11.167, 4.038, 4.09], [6.677, 11.167, 10.234], [6.63, 6.071, 11.049], [0.728, 3.965, 2.928], [6.844, 9.157, 3.92], [10.34, 9.778, 8.754], [8.079, 7.98, 6.211], [9.786, 8.313, 8.663], [2.261, 0.29, 3.345], [10.752, 1.036, 4.81], [4.488, 3.713, 10.91], [3.948, 4.06, 9.699], [8.049, 8.532, 3.248], [2.984, 7.738, 0.997], [5.517, 6.039, 0.305], [11.13, 5.178, 4.89]], "N": [[5.071, 7.445, 2.475], [8.404, 8.752, 0.005], [4.538, 10.236, 2.494], [7.438, 10.769, 1.723], [6.761, 8.601, 8.861], [7.825, 6.055, 8.508], [10.12, 2.664, 9.055], [10.478, 3.694, 0.467], [1.947, 2.558, 0.634], [4.226, 10.073, 9.009], [9.136, 1.203, 0.073], [6.614, 2.067, 0.922], [0.615, 0.157, 10.937], [4.168, 2.144, 2.163], [6.027, 2.373, 9.234], [9.575, 6.158, 10.699], [3.277, 4.935, 1.927], [5.749, 9.74, 6.581], [6.046, 0.953, 3.624], [3.504, 0.187, 0.26], [5.45, 9.236, 0.08], [11.072, 1.426, 1.984], [10.145, 10.159, 1.637], [0.935, 5.883, 0.722], [6.368, 3.672, 3.276], [7.948, 3.802, 10.52]], "Si": [[8.081, 5.489, 10.138], [2.114, 1.116, 10.853], [10.51, 0.369, 0.759], [9.83, 2.663, 4.412], [2.379, 1.397, 8.581], [10.484, 5.424, 0.731], [1.617, 7.212, 11.001], [4.179, 6.324, 1.482], [2.018, 8.22, 2.606], [5.859, 2.24, 2.461], [5.154, 1.417, 5.143], [5.402, 7.902, 4.122], [6.768, 5.141, 7.443], [5.301, 6.097, 5.815], [0.581, 0.826, 3.37], [11.175, 8.742, 1.584], [6.306, 3.094, 10.793], [7.306, 9.595, 5.661], [0.441, 2.934, 1.461], [9.42, 2.834, 10.649], [10.223, 10.998, 7.429], [4.813, 10.677, 10.532], [6.966, 9.298, 10.433], [2.541, 10.312, 8.466], [7.513, 0.68, 0.447], [5.235, 8.98, 8.042], [6.959, 1.012, 8.741], [4.538, 8.753, 1.396], [8.083, 7.756, 8.063], [3.436, 3.345, 1.141], [8.301, 3.674, 6.23], [8.042, 4.121, 3.632], [3.529, 9.404, 4.048], [9.793, 5.702, 6.041], [0.602, 6.749, 4.132], [5.137, 3.559, 8.307], [9.78, 7.892, 10.465], [6.272, 10.643, 2.982], [0.556, 1.191, 6.453], [2.33, 4.288, 8.658], [3.556, 0.483, 2.018], [3.68, 7.378, 7.188], [2.83, 0.517, 5.16], [5.825, 3.77, 4.967], [9.868, 10.465, 5.22], [10.093, 6.858, 2.643], [10.974, 7.246, 7.563], [0.301, 8.65, 5.642], [6.342, 0.167, 6.686], [9.041, 1.824, 7.895], [8.548, 9.437, 1.636], [1.882, 6.608, 8.627], [3.323, 2.902, 6.958], [2.468, 9.299, 6.301], [0.471, 2.786, 8.311], [1.627, 5.407, 2.269], [0.513, 9.959, 9.894]]}}, "run_times": ["melt and quenches on learned NEPs in LAMMPS, and an anneal on PET-MAD-S 1.6, 6 runs (98 to 102 atoms): 4,463 to 6,214 s each on 4 vCPUs (AMD EPYC).", "r²SCAN+rVV10 relaxation in VASP, 6 runs (98 to 102 atoms): 349 to 923 s each on 16 vCPUs (AMD EPYC, Intel Xeon).", "r²SCAN response to a field in VASP, 4 runs (98 to 102 atoms): 1,440 to 2,476 s each on 16 vCPUs (AMD EPYC, Intel Xeon).", "r²SCAN+rVV10 force constants in VASP, 4 runs (98 to 102 atoms): 389 to 1,242 s each on 16 vCPUs (AMD EPYC, Intel Xeon).", "r²SCAN+rVV10 elastic constants in VASP, 6 runs (98 to 102 atoms): 606 to 2,170 s each on 16 vCPUs (AMD EPYC, Intel Xeon).", "HSE06 levels in VASP, 4 runs (98 to 102 atoms): 83 to 123 s each on 16 vCPUs (AMD EPYC, Intel Xeon).", "r²SCAN optical spectrum in VASP, 4 runs (98 to 102 atoms): 357 to 694 s each on 16 vCPUs (AMD EPYC, Intel Xeon).", "r²SCAN response to a field in VASP (again, by damped steps, as the Born charges had missed their sum rule) (98 atoms): 3,071 s on 16 vCPUs (AMD EPYC)."]}